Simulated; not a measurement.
{"step": "Ti(N(CH3)2)2Cl2* + H* → Ti(N(CH3)2)Cl2* + HN(CH3)2*", "covered_by": "H*, 19 in the cell, or 13.9 a nm²", "face": "C54-TiSi₂(111)", "about": "Part of a network of reactions for the thermal atomic layer deposition of TiSi2 on itself. The slab was cut from the crystal at rev-vdW-DF2's lattice (a = 4.805, b = 8.267, c = 8.541 Å), and is 6.9 Å thick, with its lowest 42% of atoms held and Si outermost. In rev-vdW-DF2 it had the lowest surface energy of 26 endings of 9 low-index faces that aren't polar, each in its smallest cell, at chemical potentials midway between those of the film's equilibria with its two neighbouring solids. In rev-vdW-DF2's tests of this slab with Cl, CO and an adatom, a finer k-mesh than the energies' moved an energy of adsorption by up to 0.01 eV (1.1%), a wider cell (where the site was the same) by 0.006 eV (0.5%), and more held layers by 0.04 eV (3.5%), where the percentages are of those energies' mean size. The film is taken to be this form of the crystal, though it may grow in another, or be amorphous.", "method": "Plane-wave PAW DFT in our DFT code. rev-vdW-DF2 made the structures and vibrations, from starts that learned potentials proposed, and r²SCAN+rVV10, optB88-vdW and RPBE are single points on those structures. optB88-vdW is close kin to rev-vdW-DF2, so their agreement shows little. RPBE has no dispersion, so it binds large fragments too weakly, to the slab and to each other. A star marks what is adsorbed. Energies are electronic, with no zero-point energy unless they say so. PET-MAD ran with D3 dispersion. The slab is Ti24Si48, with its lowest 30 atoms held, in a cell of 1.36 nm² by 27.5 Å, with a dipole correction. Its k-mesh is 2×2 shifted for structures and 3×3 for energies, which are extrapolated from a Gaussian smearing of 0.2 eV. Each energy had a search for lower electronic states. rev-vdW-DF2's also tested for a magnet, and the other methods have spin only where it found one. In a bond or a structure the slab's atoms are marked (s) and the layer's (l), and z is from the slab's highest atom under the layer alone. Atoms count as bonded within 1.22 times the sum of their covalent radii plus 0.1 Å, and hollows of different stacking aren't told apart. Wavenumbers are with the slab held still, so by the reduced mass the stretch of a bond to one of its atoms is too low, by up to about half where that atom is much the lighter. The layer is held still too, so the stretch of a heavy atom's bond to one of its light atoms can be several times too low. The layer's copies are spectators, and whatever the equation names is added to them. Every structure has that same count, which stay whole on the slab but are arranged anew, and its energy is taken against the layer alone, as its own search arranged it, which needn't be the lowest way. What is added can squeeze the spectators into the rest of a small cell, which can cost more than on a wide face at this coverage. Only a metal atom that is added, bare or in a complex, may bond to spectators, and not if one of its ligands is their like. Any other bond to one counts as another species, and so as another step. Whether such a layer would form, or last at a process's temperature, isn't tested here. Each reactant and product is at its lowest found, in a cell of its own with the whole layer. But Ti(N(CH3)2)2Cl2* was sought by landing the free molecule, so a lower form may lie behind a barrier. A path may pass through such a form, and the values still count from the given one.", "the_layer_alone_in_rev-vdW-DF2": {"copies_by_their_bonds": {"H to 1 Si and 1 Ti": 13, "H to 1 Si": 6}, "it_rebuilds_the_face": "It moves atoms of the slab by up to about 1.3 Å."}, "search": "The learned potential PET-MAD began 36 scans and 80 guesses with the bonds half made, tried tops in 144 further arrangements of the spectators, and refined the lowest. DFT tried 1 of its lowest paths, and a lower one may exist. Moves between sites, of the spectators too, are taken to be faster than the step.", "known_errors": ["Against 15 barriers of small molecules on Ru, Rh, Ir and NiAl, derived from measurements (three are those of functionals that match molecular beams, one of them RPBE), the mean absolute error was 0.41 eV (46% of the mean size) in rev-vdW-DF2, 0.50 (55%) in r²SCAN+rVV10, 0.35 (39%) in optB88-vdW and 0.16 (18%) in RPBE. On average rev-vdW-DF2 put the 7 from the gas 0.56 eV (77%) too low, the 5 splittings on the surface 0.29 eV (31%) too low and the 3 recombinations 0.28 eV (22%) too high. In rev-vdW-DF2, 29 differences between them of over 0.2 eV (0.87 on average) were 58% off, and 86% had the right sign. So rev-vdW-DF2 missed our pass mark (0.2 eV and 25%, with differences under 50% off and 85% right in sign). RPBE met it. Trends between faces are barely tested. No measured case had a halogen, a precursor or a large ligand, or was on Mo or a silicide.", "In all 26 whole reactions that were checked against tabulated enthalpies (of metal halides, carbonyls and RuO₄), all four methods put the way from the gaseous precursor to the film too far uphill, by a mean 1.6 to 1.9 eV a molecule (47% to 57% of the mean size). Their spread doesn't show this error, and how it's shared among the steps is unknown.", "That check is of clean faces. Among spectators only two values were checked, water's binding among O on Ru and CO's barrier to burning among O on Rh (with 0.44 of a layer, against the measured 0.5), and the mean absolute error was 0.18 eV (20% of the mean size) in rev-vdW-DF2, 0.33 (37%) in r²SCAN+rVV10, 0.18 (21%) in optB88-vdW and 0.27 (30%) in RPBE. These are too few for a pass.", "A lower arrangement may exist. A fragment that is no step's reactant has seldom had such a start.", "Of 161 random states and tops on covered faces, a search twice as long from another seed found one lower by over 0.1 eV for 29 (18%), by 1.12 eV at most, and only a higher one for 25. It found one for 1 of the 2 that had none.", "In 14 random cases with no spin in the narrower cells, VASP's r²SCAN+rVV10 gave the saddles' heights over their two ends within 0.008 eV of this program's on average (1.0% of their mean size), and 0.04 eV at worst."], "outcome": "The top is a saddle that was converged on DFT's forces, with a negative curvature along its mode. DFT relaxations from its two sides gave the structures before and after it. Those could stop at 0.05 eV/Å, so either may be a shelf and no true minimum. It's the highest point of a path of several stages, not all of which DFT followed.", "top_above_the_reactants_eV": {"covered": {"rev-vdW-DF2": 1.47, "r²SCAN+rVV10": 1.39, "optB88-vdW": 1.63, "RPBE": 2.24, "range": "0.85 eV, 51% of their mean size (0.24 eV without RPBE)"}, "clean": {"rev-vdW-DF2": 1.26, "r²SCAN+rVV10": 1.37, "optB88-vdW": 1.3, "RPBE": 1.16}}, "rates": {"about": "By transition-state theory, at kT/h over the highest in free energy of the top and the two sides, with no tunnelling, diffusion or count of equivalent paths. Where two fragments meet, a constant is per site, and is to be multiplied by both coverages. The adsorbate's atoms vibrate harmonically on a rigid slab, with imaginary modes and those under 50 cm⁻¹ raised to that, which understates the entropy of what is loosely bound. They leave out the layer's own vibrations and the entropy of its arrangements. The products apart have no energy here, so no rise to them is counted.", "°C": [200, 300, 400], "forward": {"rev-vdW-DF2_zero_point_change_to_the_top_eV": -0.03, "rev-vdW-DF2_prefactor_over_the_top_at_300_°C_per_s": "4.4e+11", "log10_rate_constant_per_s": {"rev-vdW-DF2": [-3.8, -1.1, 0.8], "r²SCAN+rVV10": [-2.9, -0.3, 1.5], "optB88-vdW": [-5.4, -2.4, -0.3], "RPBE": [-11.9, -7.8, -4.9], "range": [9.0, 7.5, 6.4], "range_without_RPBE": [2.5, 2.1, 1.8]}}}, "in_rev-vdW-DF2": {"apart": {"Ti(N(CH3)2)2Cl2*": "it lies clear of the slab", "H*": "H to 1 Si and 1 Ti"}, "along_the_path": {"before": {"eV_against_the_top_on_the_structures_mesh": -1.29, "parting_Ti1–N6_Å": 1.86, "forming_N6–H22_Å": 3.12, "bonded": "N to 1 Si; H to 1 Si and 1 Ti"}, "top": {"eV_against_the_top_on_the_structures_mesh": 0.0, "parting_Ti1–N6_Å": 1.98, "forming_N6–H22_Å": 1.48, "bonded": "N to 1 Si"}, "after": {"eV_against_the_top_on_the_structures_mesh": -1.16, "parting_Ti1–N6_Å": 2.17, "forming_N6–H22_Å": 1.04, "bonded": "Ti to 1 Si; N to 1 Si"}}, "at_the_top": {"bonds_to_the_slab_Å": {"N15–Si(s)": [1.94]}, "own_bonds_Å": {"Ti1–N6": 1.98, "C2–N6": 1.47, "N6–C7": 1.47, "Ti1–N15": 2.07, "C11–N15": 1.49, "N15–C16": 1.49, "Ti1–Cl20": 2.24, "Ti1–Cl21": 2.24}, "bader_charge_e": -0.33, "bader_charges_e": {"Ti1": 1.81, "C2": 0.31, "N6": -1.05, "C7": 0.28, "C11": 0.24, "N15": -1.32, "C16": 0.26, "Cl20": -0.6, "Cl21": -0.6}, "work_function_eV": {"the_layer_alone": 4.65, "with_it": 4.36}, "moment_of_the_cell_μB": 0.63, "wavenumbers_cm-1": "1386i 31 40 55 68 72 91 109 117 125 131 151 161 167 189 193 215 220 228 265 272 288 365 415 433 446 506 551 856 887 982 1002 1014 1029 1053 1063 1088 1127 1139 1144 1192 1208 1378 1383 1402 1406 1411 1420 1423 1430 1431 1436 1445 1451 2883 2910 2931 2936 2955 2977 2995 2998 3025 3029 3036 3056", "to_the_nearest_spectators_Å": ["H8–H(l) 1.97", "H19–H(l) 2.06", "H13–H(l) 2.15"], "structure_Å": "Ti1 0.00 0.00 3.17; C2 -2.25 -1.99 2.82; H3 -1.49 -2.77 2.74; H4 -2.61 -1.94 3.86; H5 -3.09 -2.26 2.16; N6 -1.71 -0.68 2.43; C7 -2.75 0.37 2.47; H8 -2.30 1.36 2.56; H9 -3.35 0.35 1.55; H10 -3.41 0.20 3.33; C11 2.42 -0.35 1.99; H12 2.63 -0.37 3.08; H13 3.23 -0.92 1.49; H14 2.45 0.69 1.64; N15 1.10 -0.97 1.70; C16 1.14 -2.41 2.05; H17 0.24 -2.92 1.66; H18 1.21 -2.55 3.14; H19 2.02 -2.88 1.59; Cl20 0.16 -0.82 5.24; Cl21 0.35 2.22 3.13; H22 -1.28 -0.83 1.02; Si(s) 0.31 -0.62 -0.04; H(l) -1.96 2.78 1.24; H(l) 3.53 -2.93 0.19; H(l) 4.94 -1.09 0.19"}}, "notes": ["Ti(N(CH3)2)2Cl2* is bound differently on the clean face (Ti to 2 Si and 1 Ti; N to 1 Si (×2)), so the two faces' values are of unlike states.", "The two faces' tops are bound in unlike ways, so their difference includes a change of path."], "doubts": ["Some of these results are doubtful; see the notes after them."], "notes_on_the_results": {"doubts": ["Ti(N(CH3)2)2Cl2*, with the layer, moves an atom of the slab by about 1.3 Å, so it doesn't simply lie on the face as that was cut.", "H*, with the layer, moves an atom of the slab by about 1.4 Å, so it doesn't simply lie on the face as that was cut.", "The top, with the layer, moves an atom of the slab by about 1.38 Å, so it doesn't simply lie on the face as that was cut.", "Past the top the new bond has formed, but the products are still joined. DFT didn't follow the rest of the way, so the barrier may be too low."]}, "run_times": ["a search for a fragment's layers with the learned potential PET-MAD (104 atoms): 2,263 s on 16 vCPUs (AMD EPYC).", "anneals by molecular dynamics, and relaxations with a learned potential, and not DFT (91 atoms): 90 s on one shared H100.", "relaxations with a learned potential, and not DFT (91 atoms): 2 s on one shared H100.", "rev-vdW-DF2 relaxation of a slab in our DFT code, 5 runs (91 atoms): 52 to 61 s each on 16 vCPUs (AMD EPYC).", "rev-vdW-DF2 single point on a slab in our DFT code, with a search for lower electronic states, 3 runs (91 atoms): 29 to 456 s each on 16 vCPUs (AMD EPYC, Intel Xeon).", "a search for a fragment's poses with the learned potential PET-MAD (93 atoms): 564 s on 16 vCPUs (AMD EPYC).", "a search for a step's saddles with the learned potential PET-MAD, 2 runs (94 to 113 atoms): 2,854 to 7,119 s each on 16 vCPUs (AMD EPYC, Intel Xeon).", "a search for a fragment's poses among spectators with the learned potential PET-MAD (112 atoms): 2,042 s on 16 vCPUs (AMD EPYC).", "rev-vdW-DF2 search for a saddle and its ends in our DFT code, with the learned potential PET-MAD choosing the steps (113 atoms): 1,508 s on 16 vCPUs (AMD EPYC).", "r²SCAN+rVV10 single point on a slab in our DFT code, with a search for lower electronic states (91 atoms): 250 s on 16 vCPUs (Intel Xeon).", "optB88-vdW single point on a slab in our DFT code, with a search for lower electronic states (91 atoms): 84 s on 16 vCPUs (Intel Xeon).", "RPBE single point on a slab in our DFT code, with a search for lower electronic states (91 atoms): 37 s on 16 vCPUs (AMD EPYC).", "rev-vdW-DF2 single point on a slab in our DFT code, with a search for lower electronic states (113 atoms): 124 s on 32 vCPUs (AMD EPYC).", "r²SCAN+rVV10 single point on a slab in our DFT code, with a search for lower electronic states (113 atoms): 255 s on 32 vCPUs (AMD EPYC).", "optB88-vdW single point on a slab in our DFT code, with a search for lower electronic states (113 atoms): 174 s on 32 vCPUs (AMD EPYC).", "RPBE single point on a slab in our DFT code, with a search for lower electronic states (113 atoms): 87 s on 32 vCPUs (AMD EPYC).", "rev-vdW-DF2 force constants of an adsorbate by finite differences in our DFT code, 4 runs (113 atoms): 557 to 1,538 s each on 16 vCPUs (AMD EPYC, Intel Xeon)."]}